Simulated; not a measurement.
{"formula": "ZnSeO4", "space_group": "I-4", "property": "effective masses", "method": {"name": "r²SCAN without spin–orbit coupling or phonons, as the bare bands' conductivity masses, averaged over each edge's carriers at 300 K", "program": "The DFT code and BoltzTraP2 26.3.1", "known_error": "We have no test on bands as narrow as its holes', whose masses depend strongly on the functional, and whose real carriers often hop as small polarons, while in our tests the electrons' masses of 12 semiconductors were 8% off HSE06's."}, "notes": ["A carrier's mass is the harmonic mean over directions.", "The distance to the next band is the least at one k-point, among the states within 0.1 eV of the edge.", "Coordinates of k are in the reciprocal axes of the conventional cell.", "The remaining notes are on the crystal's structure and ground state.", "The gap in r²SCAN is typically 20 to 30% too narrow, by our tests."], "caution": "The crystal's structure or ground state is in some doubt; see the notes after the results.", "values": {"electron_mass_mₑ": 0.58, "electron_masses_by_direction_mₑ": {"in the ab plane": 0.6, "along c": 0.53}, "electron_density_of_states_mass_mₑ": 0.57, "effective_density_of_conduction_states_at_300_K_per_cm3": 1.1e+19, "conduction_bottom_at": "Γ", "distance_to_the_next_conduction_band_eV": 4.13, "hole_mass_mₑ": 6.4, "hole_masses_by_direction_mₑ": {"in the ab plane": 6.1, "along c": 7.0}, "hole_density_of_states_mass_mₑ": 17, "effective_density_of_valence_states_at_300_K_per_cm3": 1.7e+21, "valence_top_at": "zone-boundary point k = (0.5, 0, 0.5)", "distance_to_the_next_valence_band_eV": 0.09}, "structure": {"cell": {"a": 5.177, "c": 7.487}, "sites": [["Zn", "2a", 0, 0, 0], ["Se", "2c", 0, 0.5, 0.25], ["O", "8g", 0.1564, 0.2862, 0.1283]], "relaxed_in": "r²SCAN", "starting_structure": "a calculated one from the Alexandria database"}, "ground_state": {"method": "r²SCAN", "program": "dft", "energy_above_hull_meV_per_atom": 27, "magnetic_order": "none"}, "notes_on_the_results": {"notes": ["The remaining notes are on the crystal's structure and ground state.", "The crystal lies 27 meV per atom above another structure of this formula, one from the Materials Project in space group Pnma."]}, "run_times": {"this_property": ["r²SCAN single point with band energies, 5 runs (6 atoms, 5×5×5 k-mesh): from 9 s (bands at 78 k-points) to 18 s (bands at 320 k-points) on 4 vCPUs (AMD EPYC), summing to 65 s.", "BoltzTraP2, band interpolation and Boltzmann transport (6 atoms, 4 bands, 412 irreducible k-points): 9 s on 4 vCPUs (AMD EPYC).", "Together these used 4.9 vCPU-minutes."]}}